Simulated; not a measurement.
{"formula": "Ca2Au2Hg3", "space_group": "Cmmm", "property": "relaxed structure and formation energy", "method": {"name": "r²SCAN", "program": "our DFT code", "known_error": "On alloys and other crystals with few anions or none in our tests, it missed measured formation enthalpies by 0.05 eV per atom and volumes by 1.5% on average. Its competing phases and elements may have used any of our builds. Put on one zero, their energies agreed within 0.13 meV per atom in nine of ten, but about one magnetic run in fifty ended in another state."}, "notes": ["A learned potential took the relaxation's first steps, and DFT finished it. No distortion of lower symmetry was looked for, except any that an order of spins or orbitals brings, so the crystal may be unstable against one.", "The values with spin–orbit coupling rest on a further run, with no atom moved. All the others leave it out. In our tests on six compounds, our DFT code and VASP differed by 0.01 eV per atom on average in the coupling's effect on the formation energy.", "The hull is built from a list of measured and predicted phases of these elements, in the same method. Most of those were relaxed by a learned potential and then loosely by DFT, which in a few left the potential's cell as it was.", "In our tests the cohesive energies of 22 transition metals missed by 0.4 eV per atom on average, and a compound carries its elements' errors in proportion.", "The states at the Fermi level are averaged over about 0.1 eV.", "A label such as Hg1 counts that element's sites, in the structure's order.", "The formation energy is relative to fcc Ca, fcc Au and solid Hg.", "Our list of phases has no other structure of this formula, so none was compared."], "structure": {"cell": {"a": 4.389, "b": 20.579, "c": 3.768}, "sites": [["Ca", "4i", 0, 0.1622, 0], ["Au", "4j", 0, 0.2909, 0.5], ["Hg", "2a", 0, 0, 0], ["Hg", "4j", 0, 0.4287, 0.5]], "relaxed_in": "r²SCAN", "before_relaxation": {"source": "a calculated one from the Alexandria database", "space_group": "Cmmm", "cell": {"a": 4.419, "b": 20.926, "c": 3.789}, "sites": [["Ca", "4i", 0, 0.1626, 0], ["Au", "4j", 0, 0.2909, 0.5], ["Hg", "2a", 0, 0, 0], ["Hg", "4j", 0, 0.4283, 0.5]]}}, "values": {"formation_energy_eV_per_atom": -0.572, "energy_above_hull_meV_per_atom": 12, "cohesive_energy_eV_per_atom": 2.34, "band_gap_eV": 0.0, "states_at_fermi_level_per_eV_per_atom": 0.35, "unenhanced_sommerfeld_coefficient_mJ_per_K2_per_mol_of_atoms": 0.82, "density_g_per_cm3": 10.5, "volume_Å3_per_atom": 24.31, "magnetic_order": "none", "formation_energy_with_spin_orbit_eV_per_atom": -0.588, "band_gap_with_spin_orbit_eV": 0.0, "states_at_fermi_level_with_spin_orbit_per_eV_per_atom": 0.38, "dimensions_of_bonding": 3, "is_polar": false, "nearest_neighbours_Å": {"Au–Au": 2.77, "Au–Hg": 2.84, "Hg–Hg": 2.93, "Ca–Au": 3.05}, "neighbours": {"Ca": "6 Au (4 at 3.05 and 2 at 3.25 Å) and 5 Hg (1 at 3.34 and 4 at 3.44 Å)", "Au": "2 Au at 2.77 Å, 1 Hg at 2.84 Å and 6 Ca (4 at 3.05 and 2 at 3.25 Å)", "Hg1": "8 Hg at 3.24 Å and 2 Ca at 3.34 Å", "Hg2": "1 Au at 2.84 Å, 5 Hg (1 at 2.93 and 4 at 3.24 Å) and 4 Ca at 3.44 Å"}, "shortest_distances_of_other_pairs_Å": {"Ca–Ca": 3.77}, "lowest_mixture_of_other_formulas": [{"formula": "CaAuHg", "space_group": "P-62m", "share_of_atoms": 0.735, "formation_energy_eV_per_atom": -0.68, "structure_is_from": "OQMD"}, {"formula": "CaHg8", "space_group": "I4/mmm", "share_of_atoms": 0.184, "formation_energy_eV_per_atom": -0.201, "structure_is_from": "Alexandria"}, {"formula": "CaAu2Hg", "space_group": "P6_3/mmc", "share_of_atoms": 0.082, "formation_energy_eV_per_atom": -0.582, "structure_is_by_analogy": true}], "energy_above_that_mixture_meV_per_atom": 12}, "notes_on_the_results": {"notes": ["The relaxed crystal is itself among the listed phases, one from Alexandria.", "No lower state came from starting with parallel spins."]}, "run_times": {"relaxation_and_ground_state": ["The learned potential PET-MAD, first guess at the structure, which DFT may not use (7 atoms): 17 s on 4 vCPUs (AMD EPYC).", "Our DFT code, r²SCAN single point, 5 runs (7 atoms): from 12 s (60 k-points, spin-polarised) to 32 s (528 k-points) on 4 vCPUs (Intel Xeon), summing to 1.7 min.", "Our DFT code, r²SCAN relaxation, 2 runs (7 atoms): 13 s (224 k-points, 6 steps) and 20 s (528 k-points, 5 steps) on 16 vCPUs (Intel Xeon).", "Our DFT code, r²SCAN single point with band energies (7 atoms, 288 k-points, bands at 262 k-points): 21 s on 16 vCPUs (Intel Xeon).", "Our DFT code, r²SCAN single point with density of states (7 atoms, 140 k-points, 1,120-point k-mesh for the density of states): 33 s on 4 vCPUs (Intel Xeon).", "Our DFT code, r²SCAN+SOC single point with density of states (7 atoms, 140 k-points, 1,120-point k-mesh for the density of states): 40 s on 16 vCPUs (Intel Xeon).", "Together these used 35 vCPU-minutes."]}}